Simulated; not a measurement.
{"formula": "La2In3Ge2", "space_group": "C2/m", "property": "plasma frequency and Fermi velocity", "method": {"name": "r²SCAN", "program": "The DFT code and BoltzTraP2 26.3.1", "known_error": "In our tests on 28 metals, its plasma frequencies missed the measured ones by 13% in the median and were mostly too high, most of all in the magnets Fe and FeSn, at 1.7 and 2.6 times the measured."}, "notes": ["BoltzTraP2 interpolated the bands from 6332 irreducible k-points. The sums over the Fermi surface are at 300 K, without spin–orbit coupling. The plasma frequency is Drude's, unscreened. All electrons are taken to have one mean free path λ, which isn't calculated. Correlations that make electrons heavier are left out."], "structure": {"cell": {"a": 11.193, "b": 4.484, "c": 7.28, "beta": 100.78}, "sites": [["La", "4i", 0.3795, 0, 0.6747], ["In", "2a", 0, 0, 0], ["In", "4i", 0.3059, 0, 0.1387], ["Ge", "4i", 0.0935, 0, 0.6222]], "relaxed_in": "r²SCAN", "starting_structure": "a calculated one from the Alexandria database"}, "values": {"plasma_frequency_eV": 4.0, "rms_fermi_velocity_1e5_m_per_s": 6.5, "resistivity_times_mean_free_path_1e-16_ohm_m2": 21.2, "lowest_plasma_frequency_eV": 3.56, "highest_plasma_frequency_eV": 4.4, "resistivity_times_mean_free_path_along_best_axis_1e-16_ohm_m2": 17.5, "resistivity_times_mean_free_path_along_worst_axis_1e-16_ohm_m2": 25.3}, "ground_state": {"method": "r²SCAN", "program": "dft", "energy_above_hull_meV_per_atom": 20, "magnetic_order": "none"}, "notes_on_the_results": {"notes": ["The plasma frequency is 4.40 eV along [101], 4.00 along b and 3.56 at 24° from [10−1], with a root mean square of 4.00. On their own k-mesh, these sums have 0.37 states per eV and atom at the Fermi level.", "The resistivity times λ is 17.5 × 10⁻¹⁶ Ω m² at 3° from [101], 22.4 along b and 25.3 at 22° from c, with a harmonic mean of 21.2."]}, "run_times": {"this_property": ["r²SCAN single point with band energies, 10 runs (7 atoms, 288 k-points): from 10 s (bands at 320 k-points) to 52 s (bands at 3,166 k-points) on 16 vCPUs (AMD EPYC), summing to 4.0 min.", "BoltzTraP2, band interpolation and Boltzmann transport, 4 runs (7 atoms, 4 bands): from 5 s (134 irreducible k-points) to 26 s (2,341 irreducible k-points) on 4 vCPUs (AMD EPYC), summing to 45 s.", "BoltzTraP2, band interpolation and Boltzmann transport (7 atoms, 4 bands, 6,332 irreducible k-points): 92 s on 32 vCPUs (AMD EPYC).", "Together these used 1.9 vCPU-hours."]}}